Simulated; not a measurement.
{"material": "amorphous SiO₂/largely crystalline HfO₂ with an oxide layer of Ra", "family": "dipole layers between amorphous silica and largely crystalline hafnia", "design": {"dopant": "Ra", "codopant": null, "share": 50}, "added_cations_1e14_per_cm2": {"Ra": 7.26}, "method": "Learned potentials made this structure. NEP89 quenched the two films, and PET-MAD relaxed them, and then, with every mass set to 25 u, melted the middle of the stack at 5000 K, held it at 3200 K for 4.5 ps, cooled it to 1400 K in 9 ps and then to 100 K, and relaxed it. r²SCAN at 500 eV (PAW, Γ point, dipole correction) then relaxed it for up to 12 steps, towards 0.12 eV/Å. Atoms tagged 0 stayed where the potentials put them, and those tagged 2 moved as one body. The undoped stacks' and crystalline oxides' values were calculated beforehand in the DFT code, with the same PAW files. A threshold shift is the vacuum step of a blank, which is the same stack with a layer of HfO₂, less this stack's.", "check_against_measurements": "This method missed its check: for six elements, differences between mean shifts were 0.32 V off, where 0.25 was allowed and predicting no change gives 0.44. That supports a large change's direction, and not its size. The other quantities are unchecked. No measured shift was compared for Ra.", "limits": "There is no silicon channel, gate metal or fixed charge, and the layer was put at the interface by hand. The potentials have no explicit long-range electrostatics. PET-MAD's energies favour large dipoles more than r²SCAN's do, so it probably exaggerates differences between layers. The slab's free faces can set its gap. The melt's height is fixed by an assumed volume for each oxide, which the added thickness mostly repeats.", "note": "This is one small glass. Its step scatters from glass to glass by 0.6 to 1.2 V, depending on the layer, so only the mean of many is a prediction. A state's shares are as the DFT code divides it among the atoms, and another division would give other shares.", "zero_of_the_shifts": "The blank only adds HfO₂ to HfO₂, which should shift nothing, yet its vacuum step lies 0.26 ± 0.05 V from that of the stack with no layer, for an unknown cause. So the zero of these shifts is unsure by about that much, and those from the blank were mostly more negative than the measured ones.", "threshold_shift_of_all_cells_V": {"mean": -1.057, "standard_error": 0.083, "cells": 127, "mean_from_the_stack_with_no_layer": -0.793}, "r2SCAN": {"vacuum_step_hafnia_less_silica_eV": 0.918, "slab_gap_eV": 3.087, "highest_filled_state_shares": {"Si": 0.0, "O": 0.9, "Hf": 0.04, "Ra": 0.06}, "lowest_empty_state_shares": {"Si": 0.27, "O": 0.71, "Hf": 0.0, "Ra": 0.02}, "threshold_shift_V": -2.336, "largest_force_left_eV_per_angstrom": 0.095, "dopants": {"Ra": {"effective_coordination_number": 6.13, "oxygen_bond_angstrom": 2.824, "share_of_its_oxygens_on_Si": 0.31, "share_of_its_oxygens_on_Hf": 0.78}}, "Si_O_Si_bridges": 43, "oxygens_on_one_Si": 9, "O_O_bonds": 0}, "structure_from_the_learned_potentials": {"cell_angstrom": [10.5, 10.5, 30.0], "elements": "Si O O Si Si Si Si O O Si Si O Si O O O O O O Si O O Si O O O O Si O Si O Si O O O O O O Si O O O Si O Si O Si Si O Si O Si Si O O Si O O O O O O O Si O Si O O O O O O O O O Hf Hf Hf O O O Hf O Hf O Hf O Hf Hf Hf O O O Hf O O Hf Hf O O Hf Hf O O O Hf O O Hf O O Hf O O O O O Hf Hf O O Hf O O Hf O O Hf Hf O O O O O O O O O O O Hf O O O O Ra Ra Ra O Ra Ra O O Ra Ra Ra O O O O", "tags": "0001100000110101011101100110010111110111010011111000110111100100101010101212122222122221221121121121212111221112112121221122122221112112112111221111111111111111", "positions_angstrom": [[0.76, 0.581, 5.882], [4.452, 4.374, 8.048], [8.65, 3.185, 6.771], [10.401, 7.002, 14.898], [0.569, 3.673, 9.505], [4.683, 7.5, 6.581], [5.706, 1.906, 5.974], [0.191, 9.733, 6.589], [2.17, 0.05, 5.229], [8.631, 1.666, 6.182], [6.776, 6.429, 10.614], [0.671, 8.409, 14.674], [9.533, 9.768, 7.731], [5.294, 7.023, 15.593], [4.379, 6.017, 5.968], [6.559, 5.025, 14.327], [1.183, 1.844, 6.807], [0.17, 2.206, 10.055], [7.135, 7.572, 13.784], [8.734, 10.064, 12.608], [5.341, 3.475, 5.71], [5.758, 1.861, 11.217], [4.79, 8.031, 12.008], [3.704, 10.429, 7.484], [3.813, 7.754, 7.937], [3.727, 1.212, 9.668], [9.308, 7.207, 16.081], [9.352, 4.511, 7.375], [2.787, 3.875, 6.071], [5.892, 6.49, 14.204], [4.206, 8.718, 5.591], [8.359, 7.177, 12.808], [10.112, 10.169, 9.23], [8.982, 8.521, 12.153], [5.786, 5.21, 10.255], [7.912, 6.043, 11.708], [7.197, 1.58, 5.432], [5.912, 10.423, 9.444], [4.402, 4.653, 9.645], [1.539, 7.346, 9.555], [8.646, 0.603, 7.424], [3.754, 8.277, 10.658], [1.56, 3.396, 7.018], [2.054, 3.38, 8.564], [3.166, 7.495, 9.374], [9.579, 6.444, 13.567], [1.665, 6.197, 10.804], [4.102, 2.001, 11.064], [0.982, 4.74, 10.649], [7.62, 7.162, 7.73], [9.89, 1.242, 5.189], [4.726, 0.668, 8.514], [6.746, 0.721, 10.617], [3.381, 1.507, 12.369], [8.622, 8.436, 7.727], [9.672, 0.934, 10.166], [7.256, 10.453, 11.989], [3.857, 3.553, 10.651], [6.145, 7.822, 11.124], [9.582, 4.357, 8.971], [0.354, 4.46, 6.74], [1.718, 6.857, 12.187], [4.675, 0.869, 5.255], [4.265, 4.461, 6.424], [9.827, 0.451, 11.728], [3.661, 10.243, 5.859], [3.299, 5.885, 9.914], [8.454, 5.859, 7.146], [4.797, 6.672, 12.936], [5.608, 1.663, 7.591], [7.453, 6.82, 9.25], [6.298, 7.531, 6.843], [5.949, 10.329, 19.586], [6.5, 1.505, 24.809], [9.122, 6.668, 18.708], [5.062, 1.504, 23.283], [5.589, 1.347, 17.96], [10.317, 4.999, 23.279], [6.174, 10.252, 22.996], [8.945, 4.998, 24.747], [3.648, 6.759, 22.804], [10.312, 1.503, 23.28], [0.47, 1.669, 18.667], [5.059, 8.505, 23.289], [3.646, 10.257, 22.801], [7.647, 10.252, 24.381], [8.906, 3.243, 22.796], [7.582, 10.195, 20.907], [7.65, 6.751, 24.381], [7.65, 3.248, 24.379], [10.376, 8.363, 21.04], [5.558, 6.973, 18.687], [3.688, 8.509, 24.761], [10.419, 5.839, 17.408], [0.302, 9.784, 17.526], [8.9, 6.753, 22.797], [4.064, 10.286, 20.488], [0.395, 3.226, 20.188], [1.248, 8.504, 24.808], [10.357, 5.098, 21.094], [2.397, 6.753, 24.386], [7.437, 3.378, 20.852], [6.183, 3.252, 22.988], [0.187, 1.418, 21.124], [7.557, 1.545, 17.431], [4.108, 3.181, 20.516], [0.933, 3.251, 22.988], [6.506, 4.999, 24.809], [0.182, 10.307, 15.635], [2.302, 9.654, 19.818], [3.785, 1.509, 19.061], [2.399, 3.251, 24.382], [2.316, 3.803, 20.078], [4.764, 8.443, 21.156], [0.926, 6.753, 22.995], [7.472, 5.449, 20.762], [0.924, 10.254, 22.995], [0.367, 10.357, 19.573], [2.395, 10.254, 24.385], [8.94, 8.503, 24.752], [7.379, 1.532, 21.428], [9.279, 2.528, 17.577], [3.69, 1.504, 24.757], [3.655, 3.25, 22.8], [9.114, 6.792, 20.659], [6.175, 6.754, 22.998], [1.253, 5.001, 24.808], [10.311, 8.504, 23.281], [5.066, 5.001, 23.284], [10.18, 1.77, 15.915], [5.927, 3.158, 19.492], [7.482, 8.096, 20.777], [8.896, 10.254, 22.794], [4.683, 1.482, 21.333], [8.812, 4.206, 16.593], [6.5, 8.502, 24.811], [9.013, 10.346, 14.15], [8.861, 3.154, 19.564], [1.248, 1.507, 24.81], [2.008, 0.221, 15.205], [5.904, 6.794, 20.548], [4.836, 5.049, 21.123], [3.694, 5.002, 24.753], [8.94, 1.498, 24.754], [0.367, 4.059, 18.215], [3.197, 8.334, 16.563], [1.861, 9.67, 12.422], [7.498, 8.736, 17.401], [8.114, 1.344, 9.995], [5.321, 0.885, 14.298], [2.316, 2.506, 16.837], [1.556, 6.721, 17.956], [5.158, 10.312, 16.78], [6.279, 4.883, 17.12], [9.012, 3.768, 14.074], [2.247, 6.771, 20.436], [8.862, 10.218, 19.47], [0.716, 5.7, 15.418], [4.493, 9.293, 12.909], [4.931, 2.666, 16.615]]}, "structure_after_r2SCAN": {"cell_angstrom": [10.5, 10.5, 30.0], "elements": "Si O O Si Si Si Si O O Si Si O Si O O O O O O Si O O Si O O O O Si O Si O Si O O O O O O Si O O O Si O Si O Si Si O Si O Si Si O O Si O O O O O O O Si O Si O O O O O O O O O Hf Hf Hf O O O Hf O Hf O Hf O Hf Hf Hf O O O Hf O O Hf Hf O O Hf Hf O O O Hf O O Hf O O Hf O O O O O Hf Hf O O Hf O O Hf O O Hf Hf O O O O O O O O O O O Hf O O O O Ra Ra Ra O Ra Ra O O Ra Ra Ra O O O O", "tags": "0001100000110101011101100110010111110111010011111000110111100100101010101212122222122221221121121121212111221112112121221122122221112112112111221111111111111111", "positions_angstrom": [[0.76, 0.581, 5.882], [4.452, 4.374, 8.048], [8.65, 3.185, 6.771], [10.204, 6.81, 14.975], [0.553, 3.637, 9.515], [4.683, 7.5, 6.581], [5.706, 1.906, 5.974], [0.191, 9.733, 6.589], [2.17, 0.05, 5.229], [8.631, 1.666, 6.182], [6.728, 6.4, 10.597], [0.566, 8.172, 14.808], [9.533, 9.768, 7.731], [5.05, 6.794, 15.492], [4.379, 6.017, 5.968], [6.367, 4.842, 14.204], [1.183, 1.844, 6.807], [0.119, 2.172, 10.038], [6.984, 7.396, 13.738], [8.643, 9.948, 12.584], [5.341, 3.475, 5.71], [5.683, 1.83, 11.199], [4.715, 7.97, 11.979], [3.704, 10.429, 7.484], [3.813, 7.754, 7.937], [3.703, 1.253, 9.599], [9.05, 7.062, 16.084], [9.352, 4.511, 7.375], [2.787, 3.875, 6.071], [5.724, 6.312, 14.125], [4.206, 8.718, 5.591], [8.253, 7.068, 12.809], [10.093, 10.163, 9.216], [8.848, 8.413, 12.106], [5.785, 5.158, 10.195], [7.855, 5.967, 11.656], [7.197, 1.58, 5.432], [5.888, 10.41, 9.431], [4.38, 4.624, 9.657], [1.509, 7.271, 9.5], [8.646, 0.603, 7.424], [3.681, 8.288, 10.626], [1.56, 3.396, 7.018], [2.054, 3.38, 8.564], [3.134, 7.475, 9.367], [9.476, 6.353, 13.553], [1.635, 6.158, 10.782], [4.029, 1.971, 11.045], [0.982, 4.695, 10.643], [7.62, 7.162, 7.73], [9.89, 1.242, 5.189], [4.726, 0.668, 8.514], [6.694, 0.7, 10.639], [3.224, 1.45, 12.274], [8.622, 8.436, 7.727], [9.63, 0.89, 10.2], [7.186, 10.417, 11.983], [3.816, 3.54, 10.658], [6.059, 7.788, 11.06], [9.582, 4.357, 8.971], [0.354, 4.46, 6.74], [1.698, 6.815, 12.16], [4.675, 0.869, 5.255], [4.265, 4.461, 6.424], [9.774, 0.333, 11.722], [3.661, 10.243, 5.859], [3.296, 5.869, 9.902], [8.454, 5.859, 7.146], [4.7, 6.546, 12.79], [5.608, 1.663, 7.591], [7.411, 6.814, 9.23], [6.298, 7.531, 6.843], [5.488, 10.017, 19.62], [5.971, 1.186, 24.837], [8.614, 6.37, 18.719], [4.533, 1.185, 23.312], [5.177, 1.07, 17.987], [9.789, 4.68, 23.307], [5.646, 9.934, 23.025], [8.416, 4.679, 24.776], [3.12, 6.44, 22.832], [9.783, 1.184, 23.309], [0.033, 1.419, 18.716], [4.531, 8.186, 23.317], [3.118, 9.938, 22.829], [7.119, 9.933, 24.41], [8.378, 2.925, 22.824], [7.122, 9.877, 20.907], [7.121, 6.433, 24.41], [7.122, 2.93, 24.408], [9.837, 8.04, 21.1], [4.976, 6.62, 18.706], [3.16, 8.19, 24.789], [9.966, 5.597, 17.442], [-0.09, 9.551, 17.563], [8.371, 6.435, 22.825], [3.594, 9.984, 20.499], [-0.061, 2.945, 20.233], [0.719, 8.185, 24.837], [9.844, 4.788, 21.137], [1.869, 6.435, 24.414], [6.98, 3.055, 20.872], [5.654, 2.933, 23.016], [-0.29, 1.122, 21.16], [7.131, 1.367, 17.48], [3.643, 2.874, 20.532], [0.405, 2.932, 23.016], [5.977, 4.681, 24.837], [-0.065, 10.117, 15.697], [1.835, 9.349, 19.842], [3.351, 1.201, 19.066], [1.87, 2.933, 24.411], [1.865, 3.493, 20.05], [4.262, 8.128, 21.181], [0.398, 6.435, 23.024], [6.955, 5.132, 20.807], [0.396, 9.936, 23.023], [-0.08, 10.108, 19.576], [1.866, 9.936, 24.413], [8.412, 8.185, 24.78], [6.843, 1.208, 21.458], [8.87, 2.309, 17.596], [3.162, 1.185, 24.786], [3.127, 2.931, 22.828], [8.596, 6.473, 20.676], [5.646, 6.436, 23.026], [0.725, 4.682, 24.837], [9.783, 8.185, 23.309], [4.538, 4.682, 23.313], [9.834, 1.556, 15.978], [5.46, 2.884, 19.522], [6.966, 7.778, 20.754], [8.368, 9.936, 22.823], [4.159, 1.171, 21.366], [8.42, 3.997, 16.623], [5.972, 8.184, 24.84], [8.917, 10.172, 14.121], [8.408, 2.828, 19.617], [0.719, 1.188, 24.838], [1.74, 0.11, 15.266], [5.382, 6.474, 20.554], [4.314, 4.746, 21.165], [3.165, 4.684, 24.782], [8.412, 1.18, 24.782], [-0.13, 3.824, 18.304], [2.922, 8.031, 16.767], [1.765, 9.528, 12.641], [7.102, 8.431, 17.459], [8.076, 1.324, 10.019], [4.935, 0.813, 14.445], [1.902, 2.462, 16.977], [1.104, 6.442, 17.991], [4.887, 10.041, 16.784], [5.872, 4.622, 17.058], [8.85, 3.701, 14.148], [1.738, 6.495, 20.506], [8.417, 9.924, 19.496], [0.35, 5.391, 15.456], [4.422, 9.195, 12.91], [4.511, 2.371, 16.633]]}, "run_times": ["melt and quench of 2 cells with the learned potential PET-MAD, 64 runs (160 atoms): 1,939 to 7,159 s each on 4 vCPUs (AMD EPYC, Intel Xeon).", "r²SCAN relaxation, 127 runs (160 atoms): 325 to 2,593 s each on 16 vCPUs (AMD EPYC, Intel Xeon).", "HSE06 single point, 4 runs (160 atoms): 514 to 801 s each on 16 vCPUs (AMD EPYC, Intel Xeon)."]}